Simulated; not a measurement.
{"material": "monolayer TiS₃ on Cr(110)", "family": "contacts to monolayer semiconductors", "design": {"channel": "TiS3", "contact": "Cr", "face": null}, "system": "monolayer TiS₃ on Cr(110)", "channel": "TiS₃", "contact": "Cr", "contact_structure": "bcc", "contact_face": "(110)", "method": "One unstrained sheet on a slab of the contact, relaxed in r²SCAN+rVV10 by our DFT code, with 0.1 eV of Gaussian smearing, from a structure that the learned potential PET-MAD had chosen and relaxed. The free sheet's HSE06 band edges, with spin–orbit shifts from r²SCAN in VASP, are placed by the electrostatic potential at the sheet's innermost atoms. The values are the cells' weighted mean.", "check_against_measurements": {"summary": "Against published spectra of 18 monolayers on clean conductors (such as those of Bruix et al.), hole barriers were 0.20 eV off (root mean square, and 0.64 at worst), and the change from one channel to another 0.13 eV off, while three monolayer transistors' electron barriers (Xing et al. and Liu et al.) were 0.16 to 0.63 eV under the calculated ones. The change from one contact to another is much less sure: in those spectra it was 0.23 eV off, no better than predicting no change (0.20), and in devices, mostly of thicker flakes that were calculated as one sheet, it was 0.34 eV off against 0.42, a gain that rests on one laboratory's series, with only 5 of 14 large calculated changes measured at half their size or more. One more measured contact gave no result, as its relaxation didn't settle. A later comparison, with one spectrum each of MoSSe, WSSe, PtTe₂, phosphorene, arsenene and PbI₂ (such as that of Sakano et al.), was worse: their hole barriers were 0.38 eV off (0.73 for phosphorene), and a change of channel 0.41 eV, against 0.73 for predicting none. Beyond those, only the dichalcogenides of Mo and W, PtSe₂, InSe and GaSe were compared. The other properties, the metallic compounds and most of the other contacts weren't.", "properties": {"electron barrier": {"bar": "missed, with an error of 0.23 eV in a change of contact in spectra, against 0.20 for predicting no change, though it met the bar in devices and, over all the spectra, for a change of channel", "least_change_taken_as_resolved": "0.45 eV"}, "hole barrier": {"bar": "missed, with an error of 0.23 eV in a change of contact in spectra, against 0.20 for predicting no change, though it met the bar in devices and, over all the spectra, for a change of channel", "least_change_taken_as_resolved": "0.45 eV"}}, "failed": {"a barrier's change between two contacts, against spectra": "an error in a change of 0.23 eV, against a bar of 0.40 and 0.20 for predicting no change, though it beat that against devices"}}, "limits": "This is an ideal, clean and static contact to an undoped sheet, unlike a metal that is evaporated straight onto one. The free sheet's edges are moved rigidly, which leaves out the contact's screening of the gap and the mixing of their states. Barriers read from transistors can be far lower. Only pure Fe, Co and Ni have spin, and no charge density wave is looked for, though a contact's free top layer can relax into one. The sheet can shift one thin slab's work function by up to about 0.3 eV.", "caution": "Some of these results are doubtful; see the notes after them.", "definitions": "The electron barrier is the sheet's conduction edge less the Fermi level, and the hole barrier the Fermi level less its valence edge. The spacing is between the two facing planes of atoms. The work of separation parts the two without letting either relax.", "free_sheet": {"structure": "ZrSe₃ type", "lattice_A": [3.401, 5.006], "ionisation_energy_eV": 5.817, "electron_affinity_eV": 4.702}, "values": {"electron_barrier_eV": -0.063, "hole_barrier_eV": 1.178, "work_function_of_slab_underside_eV": 4.978, "vacuum_level_change_on_adding_sheet_eV": -0.149, "rigid_work_of_separation_J_per_m2": 4.451, "spacing_between_outer_planes_A": 1.774}, "cells": [{"contact_thickness": "5 planes", "contact_strains": [0.0239, -0.0163], "area_A2": 34.05, "weight": 0.5, "values": {"electron_barrier_eV": -0.06, "hole_barrier_eV": 1.175, "work_function_of_slab_underside_eV": 4.972, "vacuum_level_change_on_adding_sheet_eV": -0.142, "rigid_work_of_separation_J_per_m2": 4.453, "spacing_between_outer_planes_A": 1.773}, "largest_force_eV_per_A": 0.033, "structure_from_learned_potential": {"cell_A": [[0.0, 5.006, 0.0], [-6.802, 0.0, 0.0], [0.0, 0.0, 29.304]], "symbols": ["Ti", "Ti", "S", "S", "S", "S", "S", "S", "Ti", "Ti", "S", "S", "S", "S", "S", "S", "Cr", "Cr", "Cr", "Cr", "Cr", "Cr", "Cr", "Cr", "Cr", "Cr", "Cr", "Cr", "Cr", "Cr", "Cr", "Cr", "Cr", "Cr", "Cr", "Cr", "Cr", "Cr", "Cr", "Cr", "Cr", "Cr", "Cr", "Cr", "Cr", "Cr"], "positions_A": [[-8.504, 3.748, 20.819], [-6.8, 6.258, 18.075], [-8.562, 5.23, 16.616], [-6.811, 4.766, 22.304], [-8.451, 7.728, 16.63], [-6.808, 7.731, 22.304], [-8.492, 6.272, 19.877], [-6.805, 3.755, 19.028], [-5.11, 3.748, 20.822], [-3.413, 6.253, 18.184], [-5.144, 4.791, 16.637], [-3.409, 4.764, 22.299], [-5.043, 7.289, 16.613], [-3.405, 7.729, 22.296], [-5.124, 6.232, 19.883], [-3.406, 3.752, 19.042], [0.002, 0.032, 14.97], [0.003, 2.471, 14.967], [-2.294, 1.593, 14.833], [-4.506, 0.907, 14.832], [-2.247, 4.083, 14.806], [-4.553, 3.428, 14.804], [-5.668, 4.172, 12.905], [-5.668, 1.669, 12.905], [-1.134, 0.834, 12.905], [-3.401, 0.0, 12.905], [-1.134, 3.337, 12.905], [-3.401, 2.503, 12.905], [-4.535, 3.337, 10.891], [-4.535, 0.834, 10.891], [-6.802, 0.0, 10.891], [-2.267, 4.172, 10.891], [-6.802, 2.503, 10.891], [-2.267, 1.669, 10.891], [-3.401, 2.503, 8.892], [-3.401, 0.0, 8.892], [-5.668, 4.172, 8.892], [-1.134, 3.337, 8.892], [-5.668, 1.669, 8.892], [-1.134, 0.834, 8.892], [-2.267, 1.669, 7.0], [-2.267, 4.172, 7.0], [-4.535, 3.337, 7.0], [0.0, 2.503, 7.0], [-4.535, 0.834, 7.0], [0.0, 0.0, 7.0]]}, "structure_after_dft": {"cell_A": [[0.0, 5.006, 0.0], [-6.802, 0.0, 0.0], [0.0, 0.0, 29.304]], "symbols": ["Ti", "Ti", "S", "S", "S", "S", "S", "S", "Ti", "Ti", "S", "S", "S", "S", "S", "S", "Cr", "Cr", "Cr", "Cr", "Cr", "Cr", "Cr", "Cr", "Cr", "Cr", "Cr", "Cr", "Cr", "Cr", "Cr", "Cr", "Cr", "Cr", "Cr", "Cr", "Cr", "Cr", "Cr", "Cr", "Cr", "Cr", "Cr", "Cr", "Cr", "Cr"], "positions_A": [[-8.537, 3.759, 20.872], [-6.86, 6.267, 17.958], [-8.979, 5.376, 16.737], [-6.88, 4.763, 22.395], [-8.156, 7.817, 16.478], [-6.846, 7.737, 22.392], [-8.443, 6.293, 19.966], [-6.858, 3.752, 19.059], [-5.187, 3.736, 20.872], [-3.472, 6.264, 18.538], [-5.482, 4.719, 16.5], [-3.478, 4.766, 22.36], [-4.727, 7.166, 16.709], [-3.444, 7.738, 22.363], [-5.295, 6.213, 19.969], [-3.46, 3.751, 19.109], [-0.028, 0.05, 14.811], [0.028, 2.444, 14.829], [-2.271, 1.607, 14.797], [-4.541, 0.894, 14.798], [-2.273, 4.131, 14.885], [-4.535, 3.4, 14.876], [-5.668, 4.172, 12.865], [-5.668, 1.669, 12.865], [-1.134, 0.834, 12.865], [-3.401, 0.0, 12.865], [-1.134, 3.337, 12.865], [-3.401, 2.503, 12.865], [-4.535, 3.337, 10.88], [-4.535, 0.834, 10.88], [-6.802, 0.0, 10.88], [-2.267, 4.172, 10.88], [-6.802, 2.503, 10.88], [-2.267, 1.669, 10.88], [-3.401, 2.503, 8.875], [-3.401, 0.0, 8.875], [-5.668, 4.172, 8.875], [-1.134, 3.337, 8.875], [-5.668, 1.669, 8.875], [-1.134, 0.834, 8.875], [-2.267, 1.669, 6.975], [-2.267, 4.172, 6.975], [-4.535, 3.337, 6.975], [0.0, 2.503, 6.975], [-4.535, 0.834, 6.975], [0.0, 0.0, 6.975]]}}, {"contact_thickness": "6 planes", "contact_strains": [0.0239, -0.0163], "area_A2": 34.05, "weight": 0.5, "values": {"electron_barrier_eV": -0.066, "hole_barrier_eV": 1.181, "work_function_of_slab_underside_eV": 4.984, "vacuum_level_change_on_adding_sheet_eV": -0.156, "rigid_work_of_separation_J_per_m2": 4.449, "spacing_between_outer_planes_A": 1.774}, "largest_force_eV_per_A": 0.026, "structure_from_learned_potential": {"cell_A": [[0.0, 5.006, 0.0], [-6.802, 0.0, 0.0], [0.0, 0.0, 31.307]], "symbols": ["Ti", "Ti", "S", "S", "S", "S", "S", "S", "Ti", "Ti", "S", "S", "S", "S", "S", "S", "Cr", "Cr", "Cr", "Cr", "Cr", "Cr", "Cr", "Cr", "Cr", "Cr", "Cr", "Cr", "Cr", "Cr", "Cr", "Cr", "Cr", "Cr", "Cr", "Cr", "Cr", "Cr", "Cr", "Cr", "Cr", "Cr", "Cr", "Cr", "Cr", "Cr", "Cr", "Cr", "Cr", "Cr", "Cr", "Cr"], "positions_A": [[-9.641, 4.582, 22.824], [-7.944, 7.088, 20.187], [-9.679, 5.624, 18.64], [-7.938, 5.597, 24.301], [-9.577, 8.122, 18.616], [-7.935, 8.562, 24.297], [-9.656, 7.067, 21.885], [-7.937, 4.587, 21.044], [-6.233, 4.582, 22.821], [-4.531, 7.091, 20.077], [-6.294, 6.063, 18.619], [-4.539, 5.598, 24.307], [-6.183, 8.562, 18.632], [-4.536, 8.564, 24.305], [-6.221, 7.107, 21.879], [-4.534, 4.589, 21.03], [0.021, -0.089, 16.808], [-0.025, 2.427, 16.835], [-2.238, 1.741, 16.834], [-4.532, 0.865, 16.971], [-2.285, 4.262, 16.806], [-4.532, 3.305, 16.969], [-5.668, 4.172, 14.908], [-5.668, 1.669, 14.908], [-1.134, 0.834, 14.908], [-3.401, 0.0, 14.908], [-1.134, 3.337, 14.908], [-3.401, 2.503, 14.908], [-4.535, 3.337, 12.895], [-4.535, 0.834, 12.895], [-6.802, 0.0, 12.895], [-2.267, 4.172, 12.895], [-6.802, 2.503, 12.895], [-2.267, 1.669, 12.895], [-3.401, 2.503, 10.892], [-3.401, 0.0, 10.892], [-5.668, 4.172, 10.892], [-1.134, 3.337, 10.892], [-5.668, 1.669, 10.892], [-1.134, 0.834, 10.892], [-2.267, 1.669, 8.891], [-2.267, 4.172, 8.891], [-4.535, 3.337, 8.891], [0.0, 2.503, 8.891], [-4.535, 0.834, 8.891], [0.0, 0.0, 8.891], [-1.134, 0.834, 7.0], [-1.134, 3.337, 7.0], [-3.401, 2.503, 7.0], [-5.668, 1.669, 7.0], [-3.401, 0.0, 7.0], [-5.668, 4.172, 7.0]]}, "structure_after_dft": {"cell_A": [[0.0, 5.006, 0.0], [-6.802, 0.0, 0.0], [0.0, 0.0, 31.307]], "symbols": ["Ti", "Ti", "S", "S", "S", "S", "S", "S", "Ti", "Ti", "S", "S", "S", "S", "S", "S", "Cr", "Cr", "Cr", "Cr", "Cr", "Cr", "Cr", "Cr", "Cr", "Cr", "Cr", "Cr", "Cr", "Cr", "Cr", "Cr", "Cr", "Cr", "Cr", "Cr", "Cr", "Cr", "Cr", "Cr", "Cr", "Cr", "Cr", "Cr", "Cr", "Cr", "Cr", "Cr", "Cr", "Cr", "Cr", "Cr"], "positions_A": [[-9.697, 4.574, 22.875], [-7.976, 7.098, 20.547], [-10.01, 5.551, 18.493], [-7.988, 5.604, 24.364], [-9.235, 7.994, 18.721], [-7.953, 8.576, 24.366], [-9.804, 7.049, 21.972], [-7.97, 4.587, 21.113], [-6.244, 4.598, 22.874], [-4.568, 7.097, 19.96], [-6.696, 6.205, 18.738], [-4.588, 5.602, 24.398], [-5.879, 8.646, 18.481], [-4.553, 8.576, 24.397], [-6.144, 7.131, 21.97], [-4.568, 4.588, 21.061], [-0.002, -0.046, 16.888], [-0.004, 2.44, 16.8], [-2.269, 1.73, 16.799], [-4.566, 0.888, 16.812], [-2.268, 4.232, 16.883], [-4.504, 3.279, 16.823], [-5.668, 4.172, 14.861], [-5.668, 1.669, 14.861], [-1.134, 0.834, 14.861], [-3.401, 0.0, 14.861], [-1.134, 3.337, 14.861], [-3.401, 2.503, 14.861], [-4.535, 3.337, 12.876], [-4.535, 0.834, 12.876], [-6.802, 0.0, 12.876], [-2.267, 4.172, 12.876], [-6.802, 2.503, 12.876], [-2.267, 1.669, 12.876], [-3.401, 2.503, 10.886], [-3.401, 0.0, 10.886], [-5.668, 4.172, 10.886], [-1.134, 3.337, 10.886], [-5.668, 1.669, 10.886], [-1.134, 0.834, 10.886], [-2.267, 1.669, 8.882], [-2.267, 4.172, 8.882], [-4.535, 3.337, 8.882], [0.0, 2.503, 8.882], [-4.535, 0.834, 8.882], [0.0, 0.0, 8.882], [-1.134, 0.834, 6.981], [-1.134, 3.337, 6.981], [-3.401, 2.503, 6.981], [-5.668, 1.669, 6.981], [-3.401, 0.0, 6.981], [-5.668, 4.172, 6.981]]}}], "notes_on_the_results": {"notes": ["in the slab's own method the sheet's conduction edge lies at −0.43 eV from the Fermi level, so with 0.1 eV of smearing electrons enter that band and hold the Fermi level there; the electron barrier uses HSE06's edge with its spin–orbit shift, which lies at +0.37 eV from that one", "a bond in the sheet has changed by over 10%, so the barriers only say where the free sheet's edges would lie"]}, "run_times": ["starting structure from the learned potential PET-MAD, 2 runs (46 to 52 atoms): 50 to 54 s each on 16 vCPUs (AMD EPYC).", "r²SCAN+rVV10 relaxation in our DFT code, 2 runs (46 to 52 atoms): 408 to 516 s each on 16 vCPUs (AMD EPYC).", "r²SCAN+rVV10 single point in our DFT code, 2 runs (46 to 52 atoms): 130 to 144 s each on 16 vCPUs (AMD EPYC).", "r²SCAN+rVV10 single points on the whole and its two parts in our DFT code, 2 runs (46 to 52 atoms): 105 to 116 s each on 16 vCPUs (AMD EPYC)."]}